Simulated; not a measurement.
{"formula": "Bi", "space_group": "R-3m", "property": "dilute substitutional solute", "of": {"solute": "As"}, "method": {"name": "r²SCAN+rVV10 supercell, relaxed in a fixed cell and corrected for its strain", "program": "dft", "known_error": "In pure non-magnetic metals, plain r²SCAN missed 22 measured heats of solution by 0.13 eV on average and up to 0.5, 32 changes of volume by 0.6 Å³ and up to 3.8, with transition metals' the worst, and 18 bindings with a vacancy by 0.07 eV and up to 0.2, and all three heats at saturation were 0.3 to 0.7 eV too high."}, "notes": ["One atom of As took the place of one of Bi in a supercell of 50 atoms that repeats every 12.0 Å, and the atoms were relaxed in the fixed cell.", "No site between the atoms was calculated. Each relaxation kept its starting symmetry, so a lower form with less would have been missed. Zero-point motion and the entropy of vibrations are left out.", "The values leave out spin–orbit coupling."], "structure": {"cell": {"a": 4.52, "c": 12.042}, "sites": [["Bi", "6c", 0, 0, 0.2336]], "relaxed_in": "r²SCAN+rVV10", "starting_structure": "a measured one from the Crystallography Open Database"}, "values": {"replaces": "Bi", "heat_of_solution_from_its_element_eV": 0.15, "heat_of_solution_at_saturation_eV": 0.25, "change_of_volume_Å3_per_solute_atom": -12.7}, "ground_state": {"method": "r²SCAN+rVV10", "program": "dft", "energy_above_hull_meV_per_atom": 0, "magnetic_order": "none"}, "notes_on_the_results": {"notes": ["Its heat of solution is 0.15 eV, counted from grey As (space group R-3m). At saturation the heat is 0.25 eV, with a chemical potential, counted from the element at 0 K, of −0.09 eV for As, in equilibrium with solid BiAs (structure by analogy). That heat depends on how stable solid BiAs really is, for which only a predicted structure was used. The higher that is, the less dissolves.", "Relaxing moves the nearest atoms: 6 Bi by 0.06 to 0.20 Å inwards. By the cell's stress and the host's bulk modulus, each atom of As would shrink the crystal by 12.7 Å³, or 36% of a mean atom's volume. No moment was put on the solute."]}, "run_times": {"this_property": ["Choice of a supercell: 4 s on 16 vCPUs (AMD EPYC).", "r²SCAN+rVV10 single point, 3 runs (2 atoms, 3,125 k-points): 7 to 12 s each on 4 vCPUs (AMD EPYC), summing to 29 s.", "r²SCAN+rVV10 single point (50 atoms, 5×5×5 k-mesh): 2.2 min on 16 vCPUs (AMD EPYC).", "r²SCAN+rVV10 relaxation in a fixed cell, 2 runs (50 atoms, 3×3×3 k-mesh): 99 s (7 steps) and 1.7 min (5 steps) on 16 vCPUs.", "Together these used 92 vCPU-minutes.", "Its runs, timed or not, include those on the perfect crystal, but not any shared ones behind its elements' energies and its competing phases."]}}